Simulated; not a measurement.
{"formula": "PbSiO3", "space_group": "P2/c", "property": "relaxed structure and ground state", "method": {"name": "RPBE", "program": "dft", "in_general": "The crystal is relaxed with density functional theory in a plane-wave PAW code, using RPBE, a GGA functional, with spin. DFT starts from a learned potential's guess (PET-MAD or PET-OMat) where that lies near the starting structure, and from the starting structure too where the guess goes far. A few collinear magnetic orders are tried wherever a moment survives, and the relaxation keeps the starting symmetry unless such an order lowers it. All this is at 0 K, for perfectly ordered crystals, without zero-point energy, spin–orbit coupling, a Hubbard U or long-range dispersion forces.", "caveats": ["Spin–orbit coupling, which is left out, may narrow this gap. In our tests on 186 insulators with lead, pooled over methods from PBE and r²SCAN to hybrids and G₀W₀, it took 0.3 eV off the gap in the median, and up to 1.4."]}, "values": {"volume_Å3_per_atom": 16.7, "density_g_per_cm3": 5.63, "formation_energy_eV_per_atom": -2.037, "band_gap_eV": 3.33, "least_direct_gap_eV": 3.36, "magnetic_order": "none"}, "structure": {"cell": {"a": 11.687, "b": 7.32, "c": 13.483, "beta": 119.7}, "sites": [["Pb", "4g", 0.1377, 0.4594, 0.1849], ["Pb", "4g", 0.2062, 0.1813, 0.8944], ["Pb", "4g", 0.4224, 0.1254, 0.336], ["Si", "4g", 0.1382, 0.0921, 0.6008], ["Si", "4g", 0.2468, 0.3223, 0.4598], ["Si", "4g", 0.4671, 0.3586, 0.8459], ["O", "2a", 0, 0, 0], ["O", "2f", 0.5, 0.7373, 0.25], ["O", "4g", 0.1085, 0.2091, 0.6915], ["O", "4g", 0.1487, 0.4722, 0.3639], ["O", "4g", 0.1765, 0.2563, 0.5352], ["O", "4g", 0.2467, 0.0698, 0.1566], ["O", "4g", 0.2695, 0.1447, 0.3972], ["O", "4g", 0.368, 0.4665, 0.2913], ["O", "4g", 0.3874, 0.4271, 0.5471], ["O", "4g", 0.4062, 0.1975, 0.892]], "relaxed_in": "RPBE", "starting_structure": "a measured one from the Crystallography Open Database", "before_relaxation": {"space_group": "P2/c", "cell": {"a": 11.23, "b": 7.08, "c": 12.951, "beta": 119.57}, "sites": [["Pb", "4g", 0.1292, 0.4333, 0.1739], ["Pb", "4g", 0.199, 0.1959, 0.9001], ["Pb", "4g", 0.4373, 0.1143, 0.3469], ["Si", "4g", 0.1378, 0.093, 0.6086], ["Si", "4g", 0.2494, 0.3176, 0.4616], ["Si", "4g", 0.4641, 0.3746, 0.8461], ["O", "2a", 0, 0, 0], ["O", "2f", 0.5, 0.7249, 0.25], ["O", "4g", 0.1005, 0.2065, 0.6964], ["O", "4g", 0.1399, 0.4503, 0.3538], ["O", "4g", 0.1842, 0.2542, 0.5424], ["O", "4g", 0.2501, 0.0735, 0.171], ["O", "4g", 0.289, 0.1272, 0.4159], ["O", "4g", 0.3626, 0.4442, 0.2868], ["O", "4g", 0.3838, 0.4403, 0.5419], ["O", "4g", 0.3999, 0.2125, 0.8929]]}}, "measured": ["Measured at an unlisted temperature: a = 11.230 Å, b = 7.080 Å, c = 12.951 Å and β = 119.57° (Boucher and Peacor, Zeitschrift für Kristallographie 126, 98, 1968; COD 9008141). The relaxed volume is 11.9% larger. In the measured cell, the relaxed fractional coordinates put every atom within 0.27 Å of its measured place."], "notes_on_the_results": {"notes": ["Relaxed PbSiO₃: space group P2/c, 60 atoms in the primitive cell, 16.70 Å³ per atom, 5.63 g/cm³", "Neighbours: Pb1 has 3 O (1 at 2.34, 1 at 2.35 and 1 at 2.46 Å) [PbO₃ trigonal pyramid]. Pb2 has 4 O at 2.36 to 2.60 Å [PbO₄, all to one side, with angles of 76 to 170°]. Pb3 has 4 O (2 at 2.31, 1 at 2.52 and 1 at 2.57 Å) [PbO₄, all to one side, with angles of 76 to 159°]. Si1, Si2 and Si3 have 4 O at 1.62 to 1.68 Å [SiO₄ tetrahedron, angles 103 to 116°]. O1 has 2 Si at 1.65 Å (180° apart). O2, O5 and O9 have 2 Si at 1.66 to 1.68 Å (130 to 151° apart). O3, O4, O7, O8 and O10 have 1 Si at 1.64 to 1.66 Å and 2 Pb at 2.31 to 2.60 Å. O6 has 1 Si at 1.62 Å and 1 Pb at 2.31 Å (Si–O–Pb 134°). The shortest Si–Si distance is 3.04 Å, Pb–Si 3.42 Å and Pb–Pb 3.58 Å.", "Formation energy: −2.037 eV per atom, from fcc Pb (space group Fm-3m), Si (space group Fd-3m) and O₂ molecules.", "Magnetism: no moments survive from a start with parallel spins.", "Band gap (RPBE): 3.33 eV, indirect, from a point near k = (0, 0.5, 0.33) to the zone-boundary point k = (0, 0.5, 0). At their nearest, the two edges' k-points lie 0.18 Å⁻¹ apart. The least direct gap is 3.36 eV, at the zone-boundary point k = (0, 0.5, 0). Spin–orbit coupling, which is left out, may narrow this gap. In our tests on 186 insulators with lead, pooled over methods from PBE and r²SCAN to hybrids and G₀W₀, it took 0.3 eV off the gap in the median, and up to 1.4. Here k is in the reciprocal axes of the conventional cell."]}, "run_times": {"this_calculation": ["The learned potential PET-MAD, first guess at the structure, which DFT may not use (60 atoms): 14 s on 4 vCPUs (Intel Xeon).", "RPBE single point, 2 runs (60 atoms): 17 s (12 k-points, spin-polarised) and 46 s (50 k-points) on 16 vCPUs.", "RPBE relaxation (60 atoms, 12 k-points, 9 steps): 33 s on 16 vCPUs (Intel Xeon).", "RPBE single point with band energies, 3 runs (60 atoms, 12 k-points): from 32 s (bands at 11 k-points) to 70 s (bands at 58 k-points) on 16 vCPUs (Intel Xeon), summing to 2.4 min.", "Together these used 65 vCPU-minutes."]}}